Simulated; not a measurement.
{"material": "amorphous Si₇₄Al₁₈Zr₈ oxynitride with 74% N", "family": "silicate glasses and oxynitrides", "design": {"base": "Si", "second": "Zr", "second_percent": 8, "third": "Al", "third_percent": 18, "fourth": null, "fourth_percent": 0, "nitrogen": 74}, "nominal_atomic_percent": {"Al": 7.52, "N": 43.09, "O": 15.14, "Si": 30.91, "Zr": 3.34}, "method": "One cell of this glass, which learned potentials quenched from the melt and DFT then relaxed. One cell's values scatter about the glass's. Springs kept the hot anions from pairing. So fast a quench leaves more disorder than a real glass has, and the composition may really crystallise or unmix. VASP then calculated the cells in r²SCAN+rVV10 at one k-point, without spin. A cell counts as relaxed if no force is over 0.15 eV/Å. A learned potential proposes how the ions follow a strain or a field, and directions in which it slides are pinned. That can leave one cell's modulus a fifth too high. The moduli are Voigt's averages, an upper bound. Neighbours are counted within 1.32 times the cation's usual distance to its three nearest anions, and their means are over the cations. The mean bond length averages each kind of bond's median. The formation energy is from the elements' crystals and molecules, whose runs had their own cutoff and k-meshes, with no correction. The electrons' responses are plain r²SCAN's. The spectrum is of independent electrons on a finer mesh, with the empty bands raised by HSE06's shift. Tauc's line is fitted where α is 30,000 to 200,000 per cm, and no gap is given where it ends well below the cells' lowest transitions. The index is at 633 nm, from ε∞ in a finite field, with that spectrum's dispersion.", "check_against_measurements": {"summary": "Against measurements on dense films and bulk glasses of oxides and oxynitrides, this method's mean error, and its root-mean-square error in a change, were: density 1% low and 5% (45 cases); Young's modulus 18% low and 21% (29 cases); index 1% high and 3% (34 cases); dielectric constant κ 3% low and 37% (76 cases); Tauc gap 13% low and 23% (31 cases, and 1 with no value). Over amorphous materials of all sorts, they were 1% high and 2% for 50 bond lengths, and 1% high and 13% for 53 coordination numbers. No formation energy or thermal conductivity was compared.", "properties": {"density": {"bar": "met", "least_change_taken_as_resolved": "12%"}, "Young's modulus": {"bar": "missed, with an error in a change of 21% (23% among films), against a bar of 11% and 64% for predicting no change", "least_change_taken_as_resolved": "26%"}, "refractive index": {"bar": "missed, with an error in a change of 4.1% among films, against a bar of 3.5% and 19% for predicting no change", "least_change_taken_as_resolved": "7%"}, "dielectric constant κ": {"bar": "missed, with an error in a change of 37% (45% among films), against a bar of 15% and 90% for predicting no change", "least_change_taken_as_resolved": "45%"}, "Tauc gap": {"bar": "missed, with an error in a change of 23%, against a bar of 9% and 39% for predicting no change", "least_change_taken_as_resolved": "26%"}, "mean bond length": {"bar": "missed, with an error in a change of 2.7% among films, against a bar of 2% and 22% for predicting no change", "least_change_taken_as_resolved": "4%"}, "mean coordination number": {"bar": "missed, with an error in a change of 13% (15% among films), against a bar of 10% and 69% for predicting no change", "least_change_taken_as_resolved": "17%"}}}, "atoms_in_the_cell": {"Al": 8, "N": 42, "O": 15, "Si": 30, "Zr": 3}, "density_g_per_cm3": 3.052, "youngs_modulus_gpa": 179.343, "mean_coordination": 4.073, "mean_bond_length_angstrom": 1.776, "formation_energy_ev_per_atom": -1.591, "static_dielectric_constant": 8.36, "refractive_index": 1.952, "tauc_gap_ev": 3.428, "bulk_modulus_gpa": 130.9, "shear_modulus_gpa": 70.516, "electronic_dielectric_constant": 3.692, "hse06_gap_between_levels_at_gamma_ev": 3.97, "failures": [], "structure_from_the_learned_potential": {"cubic_cell_side_angstrom": 10.552, "positions_angstrom": {"Al": [[6.753, 4.36, 5.329], [8.945, 4.734, 0.102], [9.491, 4.023, 5.67], [9.746, 5.169, 2.716], [1.617, 3.102, 5.798], [5.861, 7.306, 6.091], [6.203, 6.007, 9.303], [4.392, 2.217, 6.445]], "N": [[2.006, 0.706, 2.558], [3.917, 5.775, 2.581], [6.51, 1.023, 4.76], [9.658, 0.545, 3.16], [7.475, 1.991, 1.94], [6.535, 4.104, 9.124], [5.435, 3.836, 1.009], [3.786, 8.311, 1.653], [9.118, 10.072, 8.685], [1.198, 1.739, 4.698], [9.219, 3.731, 9.227], [5.207, 3.858, 6.281], [8.11, 4.657, 6.842], [0.205, 3.483, 6.854], [6.157, 9.161, 6.171], [3.325, 5.206, 7.972], [6.074, 9.851, 1.044], [8.037, 4.668, 1.81], [8.113, 3.154, 4.763], [3.876, 1.708, 4.747], [4.608, 6.667, 10.043], [10.469, 4.902, 4.337], [6.68, 6.879, 7.721], [6.105, 9.54, 8.76], [9.019, 0.362, 5.89], [9.29, 7.338, 7.528], [4.449, 6.444, 5.466], [1.72, 7.442, 8.718], [7.929, 1.999, 7.383], [1.028, 8.858, 6.706], [8.993, 6.876, 2.62], [7.934, 9.118, 4.158], [1.453, 3.686, 9.527], [1.941, 7.14, 4.378], [5.913, 1.426, 10.298], [7.385, 6.502, 5.15], [0.074, 1.415, 8.516], [6.508, 7.336, 2.417], [5.596, 3.605, 3.461], [1.052, 9.941, 10.27], [2.41, 5.937, 0.253], [2.618, 4.726, 5.136]], "O": [[4.992, 1.269, 2.397], [9.343, 0.842, 0.449], [10.332, 2.601, 2.162], [2.661, 3.663, 1.607], [3.769, 10.257, 9.98], [2.63, 9.808, 4.777], [4.756, 0.808, 7.335], [4.012, 2.966, 9.429], [3.826, 8.88, 7.463], [7.758, 6.318, 10.472], [0.034, 4.889, 1.044], [5.315, 9.365, 3.618], [2.788, 2.712, 7.178], [0.081, 9.009, 4.308], [0.779, 6.099, 6.59]], "Si": [[6.226, 0.978, 1.358], [6.772, 3.563, 2.12], [9.092, 1.498, 1.894], [3.973, 5.036, 6.338], [0.565, 1.495, 3.156], [3.74, 6.699, 1.058], [0.12, 3.157, 8.509], [5.516, 3.07, 10.005], [9.375, 10.012, 4.416], [7.814, 7.461, 3.724], [7.863, 1.725, 5.609], [3.379, 6.187, 4.176], [5.422, 8.674, 2.129], [4.201, 4.122, 2.171], [7.687, 6.445, 1.578], [9.264, 0.858, 7.564], [1.483, 8.692, 5.065], [6.461, 9.862, 4.656], [0.468, 7.412, 7.459], [7.86, 3.565, 8.169], [3.015, 6.393, 9.22], [2.569, 0.795, 4.217], [5.132, 9.815, 7.397], [5.283, 1.91, 3.88], [2.873, 3.656, 8.557], [1.155, 5.748, 5.074], [5.435, 10.337, 10.031], [8.09, 6.319, 6.872], [10.232, 0.25, 9.78], [1.615, 4.477, 0.536]], "Zr": [[7.797, 8.903, 7.773], [2.537, 9.971, 1.057], [2.147, 9.409, 8.373]]}}, "structure_relaxed_by_dft": {"cubic_cell_side_angstrom": 10.553, "positions_angstrom": {"Al": [[6.742, 4.353, 5.317], [8.94, 4.73, 0.101], [9.489, 4.016, 5.676], [9.749, 5.161, 2.721], [1.62, 3.115, 5.796], [5.864, 7.308, 6.097], [6.208, 6.018, 9.306], [4.386, 2.223, 6.457]], "N": [[2.013, 0.718, 2.554], [3.924, 5.775, 2.59], [6.518, 1.02, 4.743], [9.667, 0.541, 3.153], [7.475, 1.983, 1.939], [6.532, 4.112, 9.13], [5.433, 3.827, 1.022], [3.781, 8.301, 1.647], [9.123, 10.063, 8.684], [1.202, 1.756, 4.69], [9.216, 3.732, 9.224], [5.205, 3.858, 6.292], [8.105, 4.651, 6.838], [0.211, 3.495, 6.859], [6.161, 9.162, 6.166], [3.31, 5.198, 7.973], [6.059, 9.851, 1.04], [8.04, 4.66, 1.811], [8.123, 3.154, 4.752], [3.882, 1.721, 4.75], [4.613, 6.663, 10.044], [10.456, 4.91, 4.353], [6.685, 6.879, 7.723], [6.12, 9.555, 8.751], [9.008, 0.356, 5.886], [9.294, 7.331, 7.527], [4.45, 6.444, 5.477], [1.725, 7.446, 8.734], [7.934, 2.007, 7.376], [1.029, 8.865, 6.717], [8.986, 6.862, 2.627], [7.931, 9.123, 4.139], [1.447, 3.679, 9.534], [1.943, 7.15, 4.379], [5.915, 1.434, 10.294], [7.378, 6.505, 5.15], [0.064, 1.414, 8.515], [6.505, 7.341, 2.41], [5.614, 3.61, 3.477], [1.071, 9.955, 10.265], [2.418, 5.917, 0.254], [2.612, 4.727, 5.142]], "O": [[4.992, 1.275, 2.398], [9.342, 0.84, 0.437], [10.332, 2.602, 2.156], [2.656, 3.668, 1.633], [3.771, 10.251, 9.966], [2.624, 9.824, 4.78], [4.757, 0.808, 7.328], [4.008, 2.966, 9.436], [3.84, 8.872, 7.452], [7.773, 6.303, 10.478], [0.027, 4.89, 1.042], [5.314, 9.362, 3.618], [2.783, 2.714, 7.177], [0.065, 8.995, 4.33], [0.803, 6.119, 6.592]], "Si": [[6.221, 0.976, 1.351], [6.779, 3.556, 2.129], [9.091, 1.489, 1.885], [3.971, 5.036, 6.348], [0.571, 1.497, 3.151], [3.745, 6.69, 1.058], [0.113, 3.151, 8.51], [5.513, 3.077, 10.012], [9.371, 10.011, 4.408], [7.811, 7.462, 3.723], [7.863, 1.727, 5.602], [3.384, 6.2, 4.181], [5.407, 8.671, 2.126], [4.203, 4.126, 2.182], [7.683, 6.436, 1.587], [9.259, 0.858, 7.563], [1.482, 8.699, 5.077], [6.463, 9.864, 4.652], [0.473, 7.416, 7.475], [7.854, 3.571, 8.17], [3.018, 6.386, 9.22], [2.577, 0.809, 4.214], [5.139, 9.815, 7.392], [5.288, 1.914, 3.882], [2.864, 3.649, 8.564], [1.15, 5.757, 5.073], [5.434, 10.346, 10.02], [8.091, 6.311, 6.872], [10.241, 0.244, 9.775], [1.61, 4.469, 0.541]], "Zr": [[7.811, 8.902, 7.772], [2.537, 9.973, 1.058], [2.163, 9.403, 8.376]]}}, "run_times": ["melt and quench on the learned potential PET-MAD-S 1.6 (with VASP's single points, to correct its pressure), 6 runs (98 to 103 atoms): 4,735 to 6,221 s each on 4 vCPUs (AMD EPYC).", "r²SCAN+rVV10 relaxation in VASP, 6 runs (98 to 103 atoms): 179 to 377 s each on 16 vCPUs (AMD EPYC, Intel Xeon).", "r²SCAN response to a field in VASP, 4 runs (98 to 103 atoms): 881 to 1,538 s each on 16 vCPUs (AMD EPYC).", "r²SCAN+rVV10 force constants in VASP, 4 runs (98 to 103 atoms): 222 to 650 s each on 16 vCPUs (AMD EPYC, Intel Xeon).", "r²SCAN+rVV10 elastic constants in VASP, 6 runs (98 to 103 atoms): 608 to 853 s each on 16 vCPUs (AMD EPYC, Intel Xeon).", "HSE06 levels in VASP, 4 runs (98 to 103 atoms): 86 to 134 s each on 16 vCPUs (AMD EPYC, Intel Xeon).", "r²SCAN optical spectrum in VASP, 4 runs (98 to 103 atoms): 488 to 581 s each on 16 vCPUs (AMD EPYC, Intel Xeon)."]}